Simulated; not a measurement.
{"property": "adsorption energy", "adsorbate": "SnCl2", "adsorbate_name": "tin dichloride", "adsorbate_formula": "Cl2Sn", "surface": "α-cristobalite SiO₂(101) with 4.9 single silanols per nm²", "series": ["Adsorption of compounds of Sn on α-cristobalite SiO₂(101) with 4.9 single silanols per nm², changing the ligands"], "definition": "The energy of the slab with one adsorbate, less those of the relaxed clean slab and the free adsorbate, so that a negative one means binding. It has no zero-point, thermal or spin–orbit term.", "method": "Plane-wave PAW DFT, with a dipole correction and Gaussian smearing of 0.01 eV, extrapolated to none. r²SCAN+rVV10 relaxed the slabs at a cutoff of 570 eV with the Γ point. rev-vdW-DF2, RPBE-D3, HSE06-D3 and ωB97M-V are self-consistent single points on those structures, at 510 eV (570 for ωB97M-V). D3 is the dftd3 library's, with zero damping for RPBE and Becke–Johnson damping for HSE06. The free adsorbate is in a box, at Γ. The DFT code's cutoffs are the middle of a smooth edge, and its single points have its search for lower electronic states. The slab's runs have no spin, and that with the adsorbate was tested for a magnetic state.", "slab": "The slab was cut from the bulk crystal, with two sheets of tetrahedra. Its lowest layers are held at the bulk's places, and their cut bonds are capped with H. Its top was annealed with the learned potential PET-MAD-S 1.6, and r²SCAN+rVV10 then chose among several forms. Its cell has 64 O, 32 Si and 16 H, and one adsorbate on one side, which is 0.61 per nm².", "search": "The learned potential PET-MAD with D3 proposed poses from 80 starts and 24 further moves. DFT took a few steps in 10 trials, and went on to relax 4. The search was for the whole molecule, and didn't look for its reactions, whose products may lie much lower. Starts were put in contact, so a barrier may lie between the gas and a structure here.", "known_errors": "Against 14 measured energies of small molecules on hydroxylated silica, r²SCAN+rVV10 failed our check. It missed them by 0.51 eV on average (95% of their mean), mostly binding too strongly, and changes between like cases by 0.30 eV (326%). The other methods' errors in the energies were 83% in rev-vdW-DF2, 78% in RPBE-D3, 101% in HSE06-D3 and 93% in ωB97M-V. All but one of those cases set a powder against the best site of a small patch of glass, which has deep hollows and strained Si. They leave out additions across a Si–O bond, by a rule made after the first results. On quartz, the one crystal, r²SCAN+rVV10's error was 5%. None of those adsorbates had Cl or Sn. In 76 adsorptions of molecules on silicon and, less often, its oxide and nitride, mostly weak ones, the mean differences from our values corrected to CCSD(T) were 8% (0.05 eV) for r²SCAN+rVV10, 10% for rev-vdW-DF2, 12% for ωB97M-V, 15% for RPBE-D3 and 17% for HSE06-D3. In 70 random cases, two searches that were at least as thorough as this one differed by over 0.05 eV in five (by up to 1.2 eV, or about 50%), and in a sixth only one of them found a minimum with the molecule whole. So a lower structure is missed in a few per cent or more. In 25 cases, 1.3 to 2 times the area moved the energy by 0.02 eV on average (1%), and 0.19 at most. In 27 cases on nine crystalline faces, a slab half as thick again moved it by 0.01 eV on average (1%) and 0.08 at most, but on rutile TiO₂(110) the thickness moved it by up to 0.3 eV (12%).", "adsorption_energy_eV": {"r²SCAN+rVV10": -1.11, "rev-vdW-DF2": -0.96, "RPBE-D3": -0.83, "HSE06-D3": -1.15, "ωB97M-V": -1.08}, "agreement": "The 5 functionals agree on the sign. They span 0.32 eV, or 29% of r²SCAN+rVV10's value.", "log10_of_the_desorption_rate_per_s": {"about": "Only an estimate, which takes the binding energy for the barrier. Its prefactor of 1e16 per second is assumed, and could be off by two or three powers of ten. Each 0.1 eV of error in the energy is about another, and r²SCAN+rVV10 mostly binds too strongly, so the true rate is probably higher, and may lie outside the range. A reaction may come first.", "150 °C": {"r²SCAN+rVV10": 3, "range_over_the_functionals": [2, 6]}, "300 °C": {"r²SCAN+rVV10": 6, "range_over_the_functionals": [6, 9]}}, "in_r²SCAN+rVV10": {"geometry": {"about": "A bond here is a distance within 0.4 Å of the sum of two covalent radii, or 0.3 Å with H.", "binding": "Its Sn is bonded to 1 O of the surface. It accepts 2 hydrogen bonds.", "bonds_to_the_surface": {"adsorbate Sn (which had bonds to 2 Cl) to surface O (which had bonds to 1 H and 1 Si)": {"ang": [2.31], "bond_index_ICOBI": [0.33]}}, "hydrogen_bonds_ang": [{"surface O–H···Cl": 2.21}, {"surface O–H···Cl": 2.31}], "height_of_its_lowest_Cl_over_the_outermost_O_ang": 1.5, "its_most_changed_bonds_free_and_adsorbed_ang": {"Sn–Cl": [[2.368, 2.44], [2.368, 2.425]]}, "angles_free_and_adsorbed_deg": {"at its bonded Sn": [[97.9], [98.6]]}, "largest_move_in_the_slab_but_for_H_ang": {"O": 0.36}, "shortest_distance_to_its_periodic_images_ang": 9.61}, "parts_of_the_energy_eV": {"straining_the_slab": 0.25, "straining_the_adsorbate": 0.05, "joining_the_two_in_those_shapes": -1.41}, "rVV10's_term_within_the_whole_eV": -0.23, "bader_charges_e": {"net_on_the_adsorbate's_atoms": 0.0, "at_its_closest_bonds_before_and_after": {"adsorbate Sn (which had bonds to 2 Cl)": [1.21, 1.28], "surface O (which had bonds to 1 H and 1 Si)": [-1.45, -1.46]}}, "dipole_of_the_free_adsorbate_debye": 3.12, "shift_of_the_vacuum_level_on_adsorption_eV": -0.01, "vibrations": {"about": "Harmonic and unscaled. The slab is fixed but for atoms bonded to the adsorbate (unless 6.5 or more times as heavy as their partner), so some modes are partly the slab's. The zero-point change is with all of it fixed. The adsorbed list has only modes with over 12% of their kinetic energy on the adsorbate, so it may lack the Sn–O stretching against the surface, in which mostly the slab's lighter atom moves. Modes against the surface are rough, and those under 100 cm⁻¹ aren't listed.", "free_per_cm": [354, 336, 121], "adsorbed_per_cm": [316, 293, 136, 109], "change_of_zero_point_energy_on_adsorption_eV": 0.02}, "other_relaxed_structures": [{"binding": "Its Sn is bonded to 1 O of the surface. It accepts 2 hydrogen bonds.", "closest_bonds": ["adsorbate Sn (which had bonds to 2 Cl) to surface O (which had bonds to 1 H and 1 Si), 2.33 Å"], "energy_from_the_same_zero_eV": -1.06}, {"binding": "Its Sn is near enough to the surface's O for a long or partial bond. It accepts 1 hydrogen bond.", "closest_bonds": ["adsorbate Sn (which had bonds to 2 Cl) to surface O (which had bonds to 2 Si), 2.67 Å"], "energy_from_the_same_zero_eV": -0.83}], "structure": {"about": "In Å, from the slab's nearest atom, with z along the outward normal.", "cell_ang": [[12.857, 0.0, 0.0], [-2.052, 12.692, 0.0], [0.0, 0.0, 29.0]], "adsorbate": ["Sn 3.12 0.95 1.78", "Cl 1.20 -0.55 1.78", "Cl 2.00 2.98 1.09"], "nearest_atoms_of_the_slab": ["H 0.00 0.00 0.00", "O 3.29 0.40 -0.46", "H -0.08 3.35 0.12", "H 3.17 -0.56 -0.57", "O -0.42 0.40 -0.78", "O -0.75 3.86 -0.35", "O 2.04 2.07 -2.18", "Si 3.40 1.26 -1.89", "O 0.91 5.50 -1.73", "O 4.65 2.26 -1.76"]}}, "orbital_levels_from_the_vacuum_eV": {"about": "A thin slab's edges differ from a thick crystal's, and may be those of either face. An empty level within 1.2 eV of the vacuum is left out.", "r²SCAN+rVV10": {"clean_slab_over_the_whole_zone": {"highest_filled": -8.31, "lowest_empty": -1.59}, "free_adsorbate": {"highest_filled": -7.23, "lowest_empty": -3.7}, "with_the_adsorbate_on_the_mesh": {"highest_filled": -7.08, "lowest_empty": -2.33, "shares_of_those_on_the_adsorbate": [0.9, 0.79]}}, "HSE06": {"clean_slab_over_the_whole_zone": {"highest_filled": -9.17, "lowest_empty": -1.4}, "free_adsorbate": {"highest_filled": -7.65, "lowest_empty": -3.49}, "with_the_adsorbate_on_the_mesh": {"highest_filled": -7.45, "lowest_empty": -2.13, "shares_of_those_on_the_adsorbate": [0.91, 0.79]}}}, "runs_below": "They are those on the slab with its adsorbate, and any that ran out of memory. The references' had like inputs, and are left out with their warnings. The first steps were stopped after six on purpose, which the DFT code can call a failure.", "run_times": ["search for poses with the learned potential PET-MAD-S 1.6.0 and D3 (115 atoms): 764 s on 16 vCPUs (Intel Xeon).", "r²SCAN+rVV10 first steps from several poses in the DFT code, 3 runs (115 atoms): 173 to 496 s each on 8 vCPUs (AMD EPYC, Intel Xeon).", "r²SCAN+rVV10 relaxation, 3 runs (115 atoms): 97 to 167 s each on 8 vCPUs (AMD EPYC).", "r²SCAN+rVV10 forces at displaced structures, for vibrations, in the DFT code (115 atoms): 1,062 s on 8 vCPUs (AMD EPYC).", "r²SCAN+rVV10 single point, 3 runs (115 atoms): 155 to 315 s each on 8 vCPUs (AMD EPYC).", "rev-vdW-DF2 and RPBE single points (115 atoms): 39 s on 8 vCPUs (AMD EPYC).", "HSE06 single point (115 atoms): 15 s on one H200.", "ωB97M-V single point (115 atoms): 25 s on one H200."]}